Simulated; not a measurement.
{"material": "amorphous Si₇₄C₂₀N₆ at 2.515 g/cm³", "nominal_atomic_percent": {"C": 20.0, "N": 6.0, "Si": 74.0}, "how_its_cells_were_made": "Learned potentials (NEPs) cooled 6 melts of about 100 atoms (starting temperature 3000 to 3400 K) at 7 to 470 K/ps, at the stated density. Of several coolings of each, the amorphous one of lowest energy was annealed by the learned potential PET-MAD. The amorphous ones were 6 from the NEP fitted to PBEsol. VASP, in r²SCAN+rVV10 without spin, then relaxed each glass's atoms at 0 K. Springs hindered gas molecules from forming while it was hot. The density is an input. So fast a quench leaves far more dangling bonds than a real film has, and the composition may really crystallise or unmix.", "cells": 6, "density": {"method": "It's an input.", "g_per_cm3": 2.51}, "pressure": {"method": "The static pressure at that density, in r²SCAN+rVV10 by our DFT code.", "known_error": "It was within 1.5 GPa of VASP's in 19 films. It depends on the quench, and isn't a prediction of a deposited film's stress.", "gpa": -2.6}, "thermal_conductivity": {"method": "Calculated by the harmonic theory of Allen and Feldman, in r²SCAN+rVV10 without spin, by our plane-wave PAW DFT code. That relaxed each cell's atoms again at its volume, to 0.003 eV/Å, and found its force constants by perturbation theory, at 500 eV and the k-point (¼, ¼, ¼). They were interpolated to 4×4×4 wavevectors. The long-ranged forces of the Born charges are left out in every cell, where the filled and empty levels at that k-point, which may be a defect's, lie within 0.5 eV, and the levels there are smeared by 0.05 eV. A mode's diffusivity sums its couplings to the others by the heat flux, and we gave that sum's delta function a Gaussian's standard deviation of 1.3 meV, which is four spacings of the lower half of the modes. The modes have Bose–Einstein statistics, and the structure is frozen at every temperature. Anharmonicity, the long free paths of sound waves, any electrons' heat and a film's interfaces are left out.", "known_error": "It failed its check, and can read far too low. For 17 films of silicon nitride, silicon and carbon at room temperature, it gave a median 0.7 of the measured value, and 0.4 to 1.0 for eight in ten. It told them apart no better than one constant does. Hydrogenated silicon came out at a third of the measured value, and a bulk diamond-like carbon at under a tenth. Three carbon films read 0.8 to 1.5 at room temperature, and 0.4 to 0.9 at 100 K.", "numerical_tests": "In tests on ten networks' cells, more k-points moved the value at 300 K by 1% or less, and the Born charges' forces by up to 3%. Twice the atoms raised silicon's by 11%. VASP's force constants, with our own sum, agreed within about 1% in one cell.", "cautions": ["Some of these results are doubtful; see the notes after them."], "at_300_k_w_per_m_k": 0.776, "its_standard_error_over_the_cells": 0.005, "by_cell_at_300_k_w_per_m_k": {"1": 0.791, "2": 0.776, "3": 0.756, "4": 0.77, "5": 0.777, "6": 0.786}, "thermal_diffusivity_at_300_k_mm2_per_s": 0.42, "by_temperature_w_per_m_k": {"100 K": 0.397, "150 K": 0.565, "200 K": 0.669, "250 K": 0.734, "300 K": 0.776, "400 K": 0.824, "500 K": 0.849, "600 K": 0.863}, "notes_on_the_results": {"cautions": ["In every cell, halving or doubling the Gaussian changes the value at 100 K by 14 to 15%."]}}, "minimum_thermal_conductivity": {"method": "Cahill and Pohl's formula, for comparison, with the speeds of sound from Voigt's averages of VASP's r²SCAN+rVV10 elastic constants. For those a learned potential proposed how the ions follow a strain.", "known_error": "For 17 films, the value at 300 K was a median 0.75 of the measured one, and 0.55 to 1.5 for eight in ten. It told them apart no better than one constant does.", "longitudinal_and_transverse_speeds_km_per_s": [8.43, 5.1], "at_300_k_w_per_m_k": 1.3, "at_high_temperature_w_per_m_k": 1.6}, "thermodynamics": {"method": "Our harmonic sums over the same r²SCAN+rVV10 modes of our DFT code, at constant volume.", "known_error": "They weren't checked against measurements. They leave out anharmonicity, expansion, the glass transition and the configurational entropy.", "heat_capacity_j_per_g_k": {"100 K": 0.242, "150 K": 0.413, "200 K": 0.551, "250 K": 0.656, "300 K": 0.735, "400 K": 0.839, "500 K": 0.9, "600 K": 0.937}, "vibrational_entropy_at_300_k_j_per_k_and_mole_of_atoms": 15.7, "zero_point_energy_mev_per_atom": 78.6}, "vibrations": {"method": "Our sums over the same harmonic r²SCAN+rVV10 modes and Allen–Feldman diffusivities of our DFT code, with the cells pooled. A participation ratio is 1 where all atoms share a mode's energy equally.", "known_error": "They weren't checked against measurements. In four cells of various glasses, VASP's wavenumbers agreed within about 5 cm⁻¹ (root mean square). So small a cell describes the lowest band poorly, and overstates a localised mode's participation ratio.", "columns": ["per cent of the modes", "their mean diffusivity in mm²/s", "per cent of the conductivity at 300 K", "their mean participation ratio at Γ"], "by_wavenumber_per_cm": {"0 to 100": [2.2, 1.95, 14.1, 0.12], "100 to 200": [16.0, 0.6, 30.9, 0.39], "200 to 300": [16.4, 0.525, 25.7, 0.46], "300 to 400": [17.2, 0.394, 18.2, 0.43], "400 to 500": [17.4, 0.212, 8.6, 0.34], "500 to 600": [8.8, 0.085, 1.5, 0.18], "600 to 700": [6.2, 0.034, 0.3, 0.08], "700 to 800": [8.0, 0.037, 0.4, 0.08], "800 to 900": [5.7, 0.033, 0.2, 0.08], "900 to 1000": [1.7, 0.012, 0.0, 0.03], "1000 to 1100": [0.4, 0.004, 0.0, 0.02]}}, "run_times": ["r²SCAN+rVV10 relaxation, perturbation theory and Allen–Feldman sums in our DFT code, 6 runs (100 atoms): 576 to 642 s each on 16 vCPUs (AMD EPYC)."]}